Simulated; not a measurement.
{"formula": "V4MoSb4", "space_group": "I4/m", "property": "Bader charges", "method": {"name": "r²SCAN, with Bader's analysis of the density", "program": "our DFT code", "known_error": "In our tests on over 100 crystals, our DFT code's and VASP's mean charges of an element differed by 0.01 e in the median, and by about 0.3 e at most, in perchlorates, where our DFT code's match a calculation with all the electrons."}, "notes": ["A Bader charge is not an oxidation state: in a salt it's usually smaller, and in an alloy it also counts how the atoms share the space.", "Our own script averages the atoms' charges, and gives any maximum of the density on a bond between two like atoms of a non-metal or metalloid to those atoms.", "Electrons between the atoms, as in an electride, count as an atom's unless the density has a maximum there.", "The values leave out spin–orbit coupling.", "The remaining notes are on the crystal's structure and ground state.", "r²SCAN can give a metal moments that are too large, or that the real one lacks, and can choose the wrong order."], "values": {"mean_charges_e": {"V": 0.84, "Mo": -0.26, "Sb": -0.77}, "mean_basin_volumes_Å3": {"V": 11.8, "Mo": 18.1, "Sb": 27.7}}, "structure": {"cell": {"a": 10.113, "c": 3.444}, "sites": [["V", "8h", 0.3166, 0.3895, 0], ["Mo", "2a", 0, 0, 0], ["Sb", "8h", 0.067, 0.287, 0]], "relaxed_in": "r²SCAN", "starting_structure": "a calculated one, made by putting other elements into a structure from the Materials Project or the Crystallography Open Database and relaxing it with the learned potential PET-OMat"}, "ground_state": {"method": "r²SCAN", "program": "our DFT code", "energy_above_hull_meV_per_atom": 60, "magnetic_order": "antiferromagnetic"}, "run_times": {"this_property": ["Our DFT code, r²SCAN single point with Bader charges (18 atoms, 252 k-points, spin-polarised): 70 s on 16 vCPUs (AMD EPYC)."]}}